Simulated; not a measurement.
{"formula": "BaSrBi4", "space_group": "Pm", "property": "electric field gradients and quadrupole couplings", "method": {"name": "r²SCAN+rVV10", "program": "dft", "known_error": "In our tests on 74 crystals, 83 quadrupole couplings of various elements lay typically 10% from the measured ones, and within 25% four times in five, though small ones can be far off."}, "notes": ["The gradients are for atoms at rest. Vzz is the tensor's principal value of largest size. A coupling is the size of eQVzz/h, for the isotope's tabulated quadrupole moment Q (Stone, IAEA, INDC(NDS)-0833, 2021, and for Bi arXiv:2503.19488). A site's number counts its element's sites in the structure's order. The gradients are calculated with harder PAW data than usual, which can change the gradients at elements other than Bi by about a tenth.", "Spin–orbit coupling is left out, which can move the gradients at and beside Bi. In our tests it moved some heavy elements' by next to nothing, and Bi's in Bi₂Se₃ by over half."], "caution": "Some of these results are doubtful; see the notes after them.", "structure": {"cell": {"a": 5.088, "b": 4.583, "c": 9.43, "beta": 103.21}, "sites": [["Ba", "1a", 0, 0, 0], ["Sr", "1b", 0.1715, 0.5, 0.4121], ["Bi", "1a", 0.389, 0, 0.7186], ["Bi", "1a", 0.6401, 0, 0.337], ["Bi", "1b", 0.546, 0.5, 0.107], ["Bi", "1b", 0.7739, 0.5, 0.6779]], "relaxed_in": "r²SCAN+rVV10", "starting_structure": "a guess, made by putting other elements into another crystal's structure, and relaxing or resizing it with learned potentials"}, "values": {"sites": {"Ba": {"Vzz_1e21_V_per_m2": 3.38, "asymmetry": 0.18, "isotope": "137Ba", "quadrupole_coupling_size_MHz": 19.3, "highest_NQR_line_MHz": 9.7}, "Sr": {"Vzz_1e21_V_per_m2": 1.53, "asymmetry": 0.34, "isotope": "87Sr", "quadrupole_coupling_size_MHz": 11.3, "highest_NQR_line_MHz": 1.87}, "Bi1": {"Vzz_1e21_V_per_m2": -93.5, "asymmetry": 0.24, "Vzz_axis": "at 89° to its shortest bond (to Bi)", "isotope": "209Bi", "quadrupole_coupling_size_MHz": 954, "highest_NQR_line_MHz": 158}, "Bi2": {"Vzz_1e21_V_per_m2": -107, "asymmetry": 0.18, "Vzz_axis": "along a", "isotope": "209Bi", "quadrupole_coupling_size_MHz": 1092, "highest_NQR_line_MHz": 182}, "Bi3": {"Vzz_1e21_V_per_m2": -89.7, "asymmetry": 0.12, "Vzz_axis": "along a", "isotope": "209Bi", "quadrupole_coupling_size_MHz": 916, "highest_NQR_line_MHz": 152}, "Bi4": {"Vzz_1e21_V_per_m2": -80.5, "asymmetry": 0.28, "Vzz_axis": "at 89° to its shortest bond (to Bi)", "isotope": "209Bi", "quadrupole_coupling_size_MHz": 822, "highest_NQR_line_MHz": 136}}}, "ground_state": {"method": "r²SCAN+rVV10", "program": "dft", "energy_above_hull_meV_per_atom": 3, "magnetic_order": "none"}, "notes_on_the_results": {"notes": ["By Löwdin's projections, Bi1's p orbital along the axis of Vzz holds 1.40 electrons, and the two across it 0.96 each on average; Bi2's p orbital along the axis of Vzz holds 1.44 electrons, and the two across it 0.95 each on average; Bi3's p orbital along the axis of Vzz holds 1.40 electrons, and the two across it 1.01 each on average. These counts move charge from anions to cations, so they compare only between sites with like neighbours, and to about 0.03 electron. In our tests such counts followed large changes of a gradient, but not always those of about 10%.", "At Ba and Sr, a coarser mesh of k-points may change the gradient by up to a quarter, or by 0.04 × 10²¹ V/m² where it is small.", "The remaining notes are on the crystal's structure and ground state.", "Spin–orbit coupling takes the ground state's density of states at the Fermi level from 0.17 to 0.23 per eV per atom."]}, "run_times": {"this_property": ["r²SCAN+rVV10 single point with electric field gradients, 2 runs (6 atoms, 800 eV cutoff): 69 s (910 k-points) and 1.9 min (1,820 k-points) on 16 vCPUs (AMD EPYC).", "r²SCAN+rVV10 single point (6 atoms, 450 k-points): 21 s on 16 vCPUs (AMD EPYC).", "Together these used 54 vCPU-minutes."]}}